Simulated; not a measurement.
{"formula": "Cu2BS3", "space_group": "Cc", "property": "lattice thermal conductivity", "of": {"temperature_K": 300}, "method": {"name": "the phonons' Boltzmann equation with three-phonon, four-phonon and isotope scattering but none by electrons, and wave-like tunnelling between branches, on forces from r²SCAN", "program": "The DFT code, phono3py 4.13 and FourPhonon 1.3, with our own scripts for the force constants", "known_error": "In our test on six metals, against the lattice's part in published calculations that have the electrons' scattering, three came within 15% and three were about 2 to 4 times too high, and four carbides and nitrides that we checked for their high values were 4 to 9 times too high."}, "notes": ["The crystal is taken as perfectly ordered, and any mixing of its elements on one kind of site, as in a solid solution, would usually lower the conductivity, and greatly if their masses differ widely.", "The conductivity is a mean over directions, for the perfect lattice as it is at 0 K, whether or not that survives to this temperature.", "The force constants were fitted to the forces in 142 randomly displaced supercells, without the long-range forces of Born charges, which need a gap.", "In r²SCAN the crystal has no gap, or one of under 0.1 eV. Heat that electrons carry, which is most of a good metal's, is left out, and so is their scattering of phonons. In our test, InAs, InSb and black phosphorus, whose calculated gaps are under 0.1 eV, came within 13% of their measured conductivities. Cu, TiC and θ-TaN came within 15% of the lattice's part in published calculations that have that scattering, but W was 4 times as high. Al was about 2 to 3.5 times as high as published even without it. TiN, HfN, TaC and NbC, which were checked for their high values, were 4 to 9 times as high as published lattice parts.", "The strongest bonds set the cubic forces' share, which says little of a loosely held atom.", "The carriers' medians are weighted by the heat that each mode carries, and that of the free path needn't be the product of the other two. These medians follow whichever modes still carry the heat, so more scattering can raise them.", "Branches are counted from the lowest at each wavevector.", "The phonons' mesh has 810 wavevectors, and a listed mode's share of the heat is that of all its equivalent wavevectors together. The modes nearest Γ also stand for the longer waves that the mesh misses, so their shares, and those of the lowest frequencies, depend on the mesh.", "Tunnelling between branches is in the conductivity, and is left out of the shares of the heat and of the medians.", "An element's sites are numbered in the order in which the structure lists them.", "The heat capacity and the diffusivity too are the vibrations' alone.", "The supercells' electrons are smeared by 0.2 eV, which weakens any anomaly that comes from the Fermi surface.", "Wavevectors q are in the reciprocal axes of the conventional cell. After ≡ comes the shortest equivalent one."], "caution": "Some of these results are doubtful; see the notes after them.", "values": {"conductivity_W_per_m_K": 9.6, "conductivity_by_axis_W_per_m_K": {"a": 10, "b": 9.1, "c": 9.8}, "principal_conductivities_W_per_m_K": [9.1, 9.5, 10], "isotopically_pure_conductivity_W_per_m_K": 9.7, "conductivity_in_100_nm_grains_W_per_m_K": 4.1, "conductivity_by_axis_within_one_100_nm_grain_W_per_m_K": {"a": 4.2, "b": 3.8, "c": 4.4}, "frequency_below_which_heat_is_carried_in_100_nm_grains_cm-1": {"50%": 64, "90%": 95}, "percent_of_heat_by_the_lowest_three_branches_in_100_nm_grains": 88, "lattice_thermal_diffusivity_mm2_per_s": 4.3, "isochoric_heat_capacity_MJ_per_m3_K": 2.26, "heat_carriers": {"median_free_path_nm": 130, "median_speed_km_per_s": 3.1, "median_lifetime_ps": 38, "percent_of_heat_capacity_that_carries_half_the_heat": 0.43}, "frequency_below_which_heat_is_carried_cm-1": {"50%": 52, "90%": 81}, "percent_of_heat_by_frequency_cm-1": {"0 to 20": 6, "20 to 30": 12, "30 to 40": 9, "40 to 50": 18, "50 to 60": 17, "60 to 70": 15, "70 to 80": 10, "80 to 90": 6, "90 to 100": 1, "over 100": 4}, "percent_of_heat_by_branch": {"1": 36, "2": 33, "3": 26, "4": 1, "5": 1, "6": 0, "7 to 36": 3}, "modes_that_carry_the_most_heat": [{"branch": 3, "at": "q = (0, 1/5, 0)", "equivalent_wavevectors": 2, "frequency_cm-1": 41, "speed_km_per_s": 6.4, "lifetime_ps": 69, "percent_of_heat": 3.1}, {"branch": 3, "at": "q = (0, 0, 1/9)", "equivalent_wavevectors": 2, "frequency_cm-1": 43, "speed_km_per_s": 6.2, "lifetime_ps": 66, "percent_of_heat": 2.8}, {"branch": 3, "at": "q = (1/9, 1/5, 0)", "equivalent_wavevectors": 4, "frequency_cm-1": 54, "speed_km_per_s": 5.8, "lifetime_ps": 44, "percent_of_heat": 2.7}, {"branch": 3, "at": "q = (1/9, 0, 0)", "equivalent_wavevectors": 2, "frequency_cm-1": 42, "speed_km_per_s": 6.2, "lifetime_ps": 62, "percent_of_heat": 2.6}, {"branch": 3, "at": "q = (0, 1/5, 1/9)", "equivalent_wavevectors": 4, "frequency_cm-1": 54, "speed_km_per_s": 5.7, "lifetime_ps": 38, "percent_of_heat": 2.3}, {"branch": 2, "at": "q = (1/9, 1/5, 0)", "equivalent_wavevectors": 4, "frequency_cm-1": 34, "speed_km_per_s": 3.7, "lifetime_ps": 85, "percent_of_heat": 2.1}, {"branch": 1, "at": "q = (1/9, 0, 0)", "equivalent_wavevectors": 2, "frequency_cm-1": 20, "speed_km_per_s": 3.2, "lifetime_ps": 190, "percent_of_heat": 2.1}, {"branch": 3, "at": "q = (1/9, 0, −1/9)", "equivalent_wavevectors": 2, "frequency_cm-1": 44, "speed_km_per_s": 5.4, "lifetime_ps": 64, "percent_of_heat": 2.1}], "heat_capacity_weighted_anharmonic_linewidth_percent_of_frequency": 1.7, "cubic_forces_at_classical_thermal_displacements_percent_of_harmonic": 18, "four_phonon_percent_of_heat_carrying_phonons_scattering": 8, "tunnelling_percent_of_conductivity": 2}, "structure": {"cell": {"a": 6.035, "b": 10.742, "c": 5.873, "beta": 107.24}, "sites": [["Cu", "4a", 0, 0.0911, 0], ["Cu", "4a", -0.0001, 0.2518, 0.5003], ["B", "4a", 0.0122, 0.4249, 0.0125], ["S", "4a", 0.3428, 0.4193, 0.1058], ["S", "4a", 0.3894, 0.2235, 0.6057], ["S", "4a", 0.3974, 0.0683, 0.1546]], "relaxed_in": "r²SCAN", "starting_structure": "a guess, made by putting other elements into another crystal's structure, and relaxing or resizing it with learned potentials"}, "ground_state": {"method": "r²SCAN", "program": "dft", "energy_above_hull_meV_per_atom": 2, "magnetic_order": "none"}, "notes_on_the_results": {"notes": ["Its phonons live so long that scattering by electrons, which is left out, may well dominate. So the conductivity may be several times too high, and fall too fast with temperature.", "The direction of the lowest principal value lies along b.", "The conductivity would be 9% higher without four-phonon scattering, and unchanged in the relaxation-time approximation.", "Our own correction for the longest sound waves, which phono3py's mesh samples poorly, gives 17% of the conductivity.", "The grains' walls are taken to scatter every phonon. The conductivity in grains includes 0.17 W/(m K) of tunnelling, which was calculated again with the walls' scattering added to the modes' widths. The values by axis within one grain include tunnelling.", "By the fitted force constants, the lowest optical mode at Γ is 90 cm⁻¹, moving the atoms mostly along a, with 79% of its kinetic energy on Cu (39% on Cu2 and 39% on Cu1) and 20% on S (12% on S2); and the lowest mode of the waves that double the cell, at the zone-boundary point q = (1, 0, 0) ≡ (0, 1, 0), is 67 cm⁻¹, with 57% of its kinetic energy on Cu (52% on Cu1) and 38% on S (20% on S1 and 17% on S3). A mode can be low because its atoms are heavy, so these shares needn't show which atom is held most loosely.", "A separate calculation of its harmonic spectrum, by frozen waves, found no imaginary mode at its own wavevectors.", "The remaining notes are on the crystal's structure and ground state.", "An estimate puts this formula's other structure higher. It rests on a stored DFT result in the DFT code's r²SCAN+rVV10, shifted by a fit to the scale of the DFT code's r²SCAN. Only the shift depends on a structure that a learned potential relaxed."]}, "run_times": {"this_property": ["Drawing of randomly displaced supercells: 2 s on 4 vCPUs (AMD EPYC).", "r²SCAN single point, 146 runs: from 8 s (36 atoms, 32 k-points) to 55 s (60 atoms, 72 k-points) on 16 vCPUs, summing to 58 min.", "phono3py and FourPhonon, phonon Boltzmann transport with three-phonon scattering and randomly sampled four-phonon processes, after a fit of force constants to given forces (12 atoms, 810 three-phonon q-points): 7.0 min on 16 vCPUs (Intel Xeon).", "Together these used 17 vCPU-hours."]}}